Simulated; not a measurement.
{"formula": "Ba4Au", "space_group": "Pm-3m", "property": "orbital make-up of the electronic states", "method": {"name": "r²SCAN, with Löwdin's projections of the states", "program": "our DFT code", "known_error": "In our tests on 61 crystals, our DFT code and VASP agreed within 0.05 eV on a centre and 1 point on a share nine times in ten, but another choice of orbitals often changes a share by 10 to 60% of itself, and typically moves a centre by 0.1 eV, or by 0.3 for an early metal's d and 0.7 for a metal's p."}, "notes": ["Our DFT code projects the states on free atoms' orbitals, made orthogonal by Löwdin's method, and our own script averages over energy, so counts and shares are approximate.", "A shell's centre is the mean energy of the middle 80% of its filled states, over all its element's atoms, and its marks are the means around their 10% and 90% points. Its count includes its share of the bonds, so a formally empty shell has one too.", "Energies are from the Fermi level, and states are counted down to −12 eV, or −17 for Ba 5p. A shell may have gaps between its marks, so its centre is a mean and needn't be a level. Weight in a distant band can pull a mark far out, and the centre too.", "Densities of states are of both spins, and are converged to about 5%, except beside narrow peaks and in dips. Those at the Fermi level are averaged over about 0.1 eV, so beside a steep edge they take in its tail.", "The rest of the states lies in shells that aren't named, such as most elements' outer s, or in no orbital, as between the atoms. Most metals' empty p shells aren't projected on, so their neighbours' counts and shares take in part of that weight.", "The empty d shell of Ba is projected on for the shares, and not for the counts.", "The d shell of Ba is wide enough to take in part of the neighbours' states, so its weight at the Fermi level can be too high.", "These states are calculated without spin–orbit coupling, which would split Au 5d and Ba 5p."], "caution": "The crystal's structure or ground state is in some doubt; see the notes after the results.", "values": {"filled_shells": {"Ba 5p": {"electrons_per_atom": 6.0, "centre_eV": -14.75, "lower_mark_eV": -15.1, "upper_mark_eV": -14.6}, "Au 5d": {"electrons_per_atom": 9.8, "centre_eV": -4.91, "lower_mark_eV": -5.0, "upper_mark_eV": -4.8}}, "states_at_the_fermi_level_per_eV_per_atom": 0.6, "mean_states_per_eV_per_atom_in_ranges_from_the_fermi_level": {"−1.5 to 0 eV": 0.8, "−0.3 to 0 eV": 0.85, "0 to 0.3 eV": 1.09, "0 to 1.5 eV": 1.8}, "shares_at_the_fermi_level_percent": {"Ba 5d": 79, "Au 5d": 1, "the rest": 20}, "states_at_the_fermi_level_per_eV_per_atom_of_its_element": {"Ba 5d": 0.59, "Au 5d": 0.023}}, "structure": {"cell": {"a": 6.569}, "sites": [["Ba", "1a", 0, 0, 0], ["Ba", "3c", 0, 0.5, 0.5], ["Au", "1b", 0.5, 0.5, 0.5]], "relaxed_in": "r²SCAN", "starting_structure": "a calculated one from the Alexandria database"}, "ground_state": {"method": "r²SCAN", "program": "our DFT code", "energy_above_hull_meV_per_atom": 13, "magnetic_order": "none"}, "notes_on_the_results": {"notes": ["Within 1.5 eV of the Fermi level the density of states, per eV and atom and averaged over about 0.1 eV, is highest (3.20) at +0.95 eV. It stays above half of that from +0.23 to +1.23 eV. Within 1.5 eV of the Fermi level it is lowest (0.38) at −1.05 eV.", "The remaining notes are on the crystal's structure and ground state.", "Another structure of this formula, one from our own calculations in space group I4/mmm, lies 7 meV per atom below the crystal."]}, "run_times": {"this_property": ["Our DFT code, r²SCAN single point with density of states, 2 runs (5 atoms, 6×6×6 k-mesh, 10×10×10 k-mesh for the density of states): 22 to 24 s each on 4 vCPUs (AMD EPYC).", "Of these, the runs added for the analysis of the shells (methods run: r²SCAN) used 88 vCPU-seconds.", "Of these, the runs added for the analysis of the Fermi level (methods run: r²SCAN) used 96 vCPU-seconds.", "A calculation may also rest on runs that weren't added for it."]}}